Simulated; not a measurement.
{"formula": "Mg12Au2Ga5", "space_group": "C2/m", "property": "orbital make-up of the electronic states", "method": {"name": "r²SCAN, with Löwdin's projections of the states", "program": "our DFT code", "known_error": "In our tests on 61 crystals, our DFT code and VASP agreed within 0.05 eV on a centre and 1 point on a share nine times in ten, but another choice of orbitals often changes a share by 10 to 60% of itself, and typically moves a centre by 0.1 eV, or by 0.3 for an early metal's d and 0.7 for a metal's p."}, "notes": ["Our DFT code projects the states on free atoms' orbitals, made orthogonal by Löwdin's method, and our own script averages over energy, so counts and shares are approximate.", "A shell's centre is the mean energy of the middle 80% of its filled states, over all its element's atoms, and its marks are the means around their 10% and 90% points. Its count includes its share of the bonds, so a formally empty shell has one too.", "Energies are from the Fermi level, and states are counted down to −12 eV, or −17 for Ga 4s and Ga 4p. A shell may have gaps between its marks, so its centre is a mean and needn't be a level. Weight in a distant band can pull a mark far out, and the centre too.", "Densities of states are of both spins, and are converged to about 5%, except beside narrow peaks and in dips. Those at the Fermi level are averaged over about 0.1 eV, so beside a steep edge they take in its tail.", "These states are calculated without spin–orbit coupling, which would split Au 5d."], "caution": "Some of these results are doubtful; see the notes after them.", "structure": {"cell": {"a": 11.528, "b": 9.004, "c": 7.312, "beta": 96.95}, "sites": [["Mg", "4i", 0.1115, 0, 0.1275], ["Mg", "4i", 0.4219, 0, 0.2713], ["Mg", "8j", 0.1107, 0.2723, 0.3761], ["Mg", "8j", 0.1441, 0.1719, 0.7784], ["Au", "4g", 0, 0.2859, 0], ["Ga", "2c", 0, 0, 0.5], ["Ga", "4i", 0.2353, 0, 0.4863], ["Ga", "4i", 0.3372, 0, 0.8934]], "relaxed_in": "r²SCAN", "starting_structure": "a calculated one from the Alexandria database"}, "values": {"filled_shells": {"Au 5d": {"electrons_per_atom": 9.7, "centre_eV": -5.48, "lower_mark_eV": -6.0, "upper_mark_eV": -4.6}, "Ga 4s": {"electrons_per_atom": 1.6, "centre_eV": -6.38, "lower_mark_eV": -9.1, "upper_mark_eV": -1.9}, "Ga 4p": {"electrons_per_atom": 3.3, "centre_eV": -2.97, "lower_mark_eV": -6.5, "upper_mark_eV": -0.7}}, "states_at_the_fermi_level_per_eV_per_atom": 0.32, "mean_states_per_eV_per_atom_in_ranges_from_the_fermi_level": {"−1.5 to 0 eV": 0.31, "−0.3 to 0 eV": 0.31, "0 to 0.3 eV": 0.33, "0 to 1.5 eV": 0.35}, "shares_at_the_fermi_level_percent": {"Ga 4p": 40, "Ga 4s": 7, "Au 5d": 2, "the rest": 52}, "states_at_the_fermi_level_per_eV_per_atom_of_its_element": {"Au 5d": 0.058, "Ga 4s": 0.081, "Ga 4p": 0.48}}, "ground_state": {"method": "r²SCAN", "program": "our DFT code", "energy_above_hull_meV_per_atom": 84, "magnetic_order": "none"}, "notes_on_the_results": {"notes": ["Within 1.5 eV of the Fermi level the density of states, per eV and atom and averaged over about 0.1 eV, is highest (0.41) at +1.00 eV. Within 1.5 eV of the Fermi level it is lowest (0.28) at −0.50 eV.", "The rest of the states lies in shells that aren't named, such as most elements' outer s, or in no orbital, as between the atoms. At the Fermi level it is so large that the named shells are a poor description. Most metals' empty p shells aren't projected on, so their neighbours' counts and shares take in part of that weight."]}, "run_times": {"this_property": ["Our DFT code, r²SCAN single point with density of states (19 atoms, 5×5×5 k-mesh, 900-point k-mesh for the density of states): 57 s on 16 vCPUs (AMD EPYC)."]}}